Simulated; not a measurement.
{"material": "amorphous SiO₂/largely crystalline HfO₂ with an oxide layer of 75% Dy and 25% Ta", "family": "dipole layers between amorphous silica and largely crystalline hafnia", "design": {"dopant": "Dy", "codopant": "Ta", "share": 25}, "added_cations_1e14_per_cm2": {"Dy": 5.44, "Ta": 1.81}, "method": "Learned potentials made this structure. NEP89 quenched the two films, and PET-MAD relaxed them, and then, with every mass set to 25 u, melted the middle of the stack at 5000 K, held it at 3200 K for 4.5 ps, cooled it to 1400 K in 9 ps and then to 100 K, and relaxed it. r²SCAN in our DFT code at 500 eV (PAW, Γ point, dipole correction) then relaxed it for up to 12 steps, towards 0.12 eV/Å. Atoms tagged 0 stayed where the potentials put them, and those tagged 2 moved as one body. The undoped stacks' and crystalline oxides' values were calculated beforehand in our DFT code, with the same PAW files. A threshold shift is the vacuum step of a blank, which is the same stack with a layer of HfO₂, less this stack's. The learned potential is poor for open 4f shells, so it melted Y in place of Dy, and only the DFT relaxation tells the two apart. There Dy is trivalent, with its 4f electrons held in the core, so their levels are left out of the gap.", "check_against_measurements": "This method missed its check: for six elements, differences between mean shifts were 0.32 V off, where 0.25 was allowed and predicting no change gives 0.44. That supports a large change's direction, and not its size. The other quantities are unchecked. Measured with Dy alone, in other stacks: about −0.25 V from a 1 nm cap, of which an unknown share reached the interface (Van Elshocht et al., Journal of Vacuum Science and Technology B 27, 209, 2009).", "limits": "There is no silicon channel, gate metal or fixed charge, and the layer was put at the interface by hand. The potentials have no explicit long-range electrostatics. PET-MAD's energies favour large dipoles more than r²SCAN's do, so it probably exaggerates differences between layers. The slab's free faces can set its gap. The melt's height is fixed by an assumed volume for each oxide, which the added thickness mostly repeats.", "note": "This is one small glass. Its step scatters from glass to glass by 0.6 to 1.2 V, depending on the layer, so only the mean of many is a prediction. A state's shares are as our DFT code divides it among the atoms, and another division would give other shares.", "caution": "Some of these results are doubtful; see the notes after them.", "zero_of_the_shifts": "The blank only adds HfO₂ to HfO₂, which should shift nothing, yet its vacuum step lies 0.26 ± 0.05 V from that of the stack with no layer, for an unknown cause. So the zero of these shifts is unsure by about that much, and those from the blank were mostly more negative than the measured ones.", "threshold_shift_of_all_cells_V": {"mean": -0.302, "standard_error": 0.072, "cells": 127, "mean_from_the_stack_with_no_layer": -0.039}, "r2SCAN": {"vacuum_step_hafnia_less_silica_eV": -3.634, "slab_gap_eV": 2.86, "highest_filled_state_shares": {"Si": 0.04, "O": 0.95, "Hf": 0.0, "Dy": 0.01, "Ta": 0.0}, "lowest_empty_state_shares": {"Si": 0.0, "O": 0.4, "Hf": 0.59, "Dy": 0.0, "Ta": 0.0}, "threshold_shift_V": 1.329, "largest_force_left_eV_per_angstrom": 0.114, "dopants": {"Dy": {"effective_coordination_number": 4.75, "oxygen_bond_angstrom": 2.221, "share_of_its_oxygens_on_Si": 0.62, "share_of_its_oxygens_on_Hf": 0.42}, "Ta": {"effective_coordination_number": 4.34, "oxygen_bond_angstrom": 1.887, "share_of_its_oxygens_on_Si": 0.4, "share_of_its_oxygens_on_Hf": 0.6}}, "Si_O_Si_bridges": 38, "oxygens_on_one_Si": 20, "O_O_bonds": 0}, "structure_from_the_learned_potentials": {"cell_angstrom": [10.5, 10.5, 29.0], "elements": "Si O Si Si Si O O Si O O Si O O O O O Si O Si O O O O Si O Si Si O O O O Si O O O Si Si Si O O O Si Si Si Si O Si O O O O O O Si O O Si O O O O O O O O O Si O O Si O O Hf Hf O O O O Hf O Hf O O O O O O O Hf O O O O Hf Hf O O O Hf Hf O O Hf Hf O O O Hf O O O O O O O Hf Hf O Hf O O O O O O O O Hf O Hf O Hf Hf O O Hf O Hf O Hf O Hf Hf O O Dy O O Dy O O O O Dy O O O Dy O Dy O Ta Ta O O Dy", "tags": "0001010000011000011101010110001101000011101101101010110000110100111010112122212111221112112122221221222122112211222122111122111212112112212211111111111111111111111111", "positions_angstrom": [[4.517, 4.554, 6.027], [3.075, 4.313, 6.721], [4.161, 9.939, 6.044], [7.148, 8.422, 12.027], [8.043, 7.101, 6.11], [4.237, 0.653, 10.085], [4.951, 3.144, 5.371], [3.866, 0.668, 8.525], [1.1, 3.578, 8.387], [8.564, 9.489, 8.476], [5.426, 1.963, 6.388], [0.356, 8.424, 10.049], [5.472, 2.29, 18.164], [9.339, 2.092, 8.116], [1.422, 2.11, 6.28], [8.844, 5.83, 5.514], [1.598, 0.598, 6.861], [8.305, 9.29, 11.069], [4.123, 1.548, 11.451], [0.327, 1.307, 12.957], [9.036, 8.365, 6.172], [5.367, 3.72, 13.506], [6.899, 2.22, 6.953], [1.292, 7.13, 16.597], [2.257, 0.732, 8.339], [4.709, 6.862, 10.718], [9.168, 8.523, 9.797], [7.51, 6.721, 7.608], [4.508, 1.939, 7.742], [8.569, 0.456, 6.219], [1.384, 3.907, 12.989], [1.143, 5.528, 13.018], [5.689, 4.797, 7.134], [4.659, 0.751, 12.735], [2.621, 10.382, 5.825], [6.006, 6.187, 7.906], [9.541, 4.578, 6.229], [8.461, 1.982, 6.734], [3.177, 7.442, 10.434], [5.511, 6.224, 9.438], [1.098, 6.254, 11.518], [9.264, 9.726, 7.008], [6.364, 1.544, 16.941], [3.538, 6.916, 14.76], [1.624, 3.633, 6.834], [2.549, 1.926, 11.688], [1.621, 2.294, 12.947], [5.227, 0.574, 5.573], [10.128, 5.792, 13.518], [0.638, 4.596, 5.97], [7.868, 7.174, 12.746], [5.017, 7.252, 7.186], [2.412, 1.758, 14.32], [1.615, 7.772, 11.01], [9.304, 4.631, 7.863], [4.519, 5.859, 5.036], [5.155, 7.275, 5.559], [0.322, 10.137, 7.053], [2.897, 7.071, 16.287], [4.648, 5.582, 11.746], [6.736, 7.377, 5.175], [2.327, 6.219, 13.906], [4.384, 8.617, 5.138], [4.37, 9.854, 7.684], [0.291, 5.877, 16.653], [9.727, 3.699, 10.293], [5.549, 4.201, 11.927], [8.979, 3.137, 5.712], [5.733, 8.023, 11.305], [10.008, 3.449, 8.748], [1.769, 8.787, 12.226], [5.389, 5.19, 18.285], [3.609, 2.923, 22.444], [1.962, 6.47, 19.882], [8.852, 1.512, 21.958], [3.611, 1.551, 23.918], [1.862, 4.041, 22.141], [3.574, 2.389, 20.284], [0.11, 2.926, 22.439], [10.176, 3.059, 16.604], [5.5, 1.198, 19.946], [7.162, 0.072, 19.661], [5.358, 1.512, 21.958], [3.607, 6.81, 23.889], [4.266, 10.39, 19.337], [0.212, 7.921, 20.368], [7.079, 7.864, 20.186], [1.864, 9.298, 22.13], [5.364, 6.603, 19.795], [3.676, 5.418, 20.253], [7.11, 4.371, 23.962], [8.801, 4.963, 18.274], [3.606, 4.368, 23.964], [0.113, 8.181, 22.41], [5.358, 5.519, 23.527], [8.858, 4.038, 22.147], [5.708, 1.885, 15.514], [3.615, 9.607, 23.948], [8.862, 0.256, 23.535], [0.098, 9.2, 18.844], [5.357, 4.039, 22.152], [0.112, 4.371, 23.956], [7.112, 8.177, 22.414], [2.523, 1.58, 16.29], [0.109, 6.811, 23.881], [5.355, 6.766, 21.935], [8.5, 1.19, 14.896], [8.821, 6.461, 19.85], [5.367, 9.295, 22.132], [1.862, 6.77, 21.931], [1.893, 2.482, 18.088], [7.091, 4.397, 11.647], [7.107, 1.553, 23.919], [0.114, 9.608, 23.948], [0.112, 1.552, 23.909], [8.785, 1.263, 19.804], [3.614, 8.178, 22.411], [7.107, 6.811, 23.89], [7.049, 4.072, 18.437], [0.136, 5.441, 19.897], [0.61, 8.224, 15.641], [8.673, 7.026, 9.953], [8.854, 6.767, 21.932], [7.116, 9.608, 23.953], [7.088, 5.369, 20.066], [7.615, 8.132, 16.201], [3.489, 7.956, 20.073], [1.861, 5.519, 23.52], [5.312, 8.011, 18.156], [7.107, 2.925, 22.445], [0.0, 2.644, 19.95], [7.186, 8.825, 17.931], [8.859, 5.519, 23.522], [1.568, 7.82, 18.136], [2.066, 5.205, 18.285], [5.365, 0.257, 23.536], [1.865, 1.514, 21.956], [0.262, 4.377, 18.061], [8.862, 9.296, 22.13], [1.865, 0.257, 23.534], [9.302, 0.128, 17.97], [1.669, 1.404, 19.827], [3.524, 9.066, 18.145], [6.383, 10.446, 16.978], [3.656, 3.39, 16.29], [8.807, 0.416, 12.794], [4.903, 2.944, 11.128], [4.722, 5.835, 15.023], [5.253, 10.198, 14.436], [7.208, 2.67, 20.194], [10.448, 0.13, 20.274], [3.958, 8.396, 14.313], [1.824, 10.31, 18.591], [8.911, 5.449, 11.37], [9.019, 7.937, 18.449], [6.729, 4.199, 16.335], [0.716, 0.617, 15.999], [3.682, 3.888, 18.603], [9.736, 9.321, 13.7], [9.051, 7.489, 14.649], [7.84, 2.109, 17.544], [9.515, 1.36, 16.384], [5.202, 4.021, 15.319], [6.923, 9.607, 13.148], [3.546, 10.391, 16.465], [1.291, 9.758, 13.997]]}, "structure_after_r2SCAN": {"cell_angstrom": [10.5, 10.5, 29.0], "elements": "Si O Si Si Si O O Si O O Si O O O O O Si O Si O O O O Si O Si Si O O O O Si O O O Si Si Si O O O Si Si Si Si O Si O O O O O O Si O O Si O O O O O O O O O Si O O Si O O Hf Hf O O O O Hf O Hf O O O O O O O Hf O O O O Hf Hf O O O Hf Hf O O Hf Hf O O O Hf O O O O O O O Hf Hf O Hf O O O O O O O O Hf O Hf O Hf Hf O O Hf O Hf O Hf O Hf Hf O O Dy O O Dy O O O O Dy O O O Dy O Dy O Ta Ta O O Dy", "tags": "0001010000011000011101010110001101000011101101101010110000110100111010112122212111221112112122221221222122112211222122111122111212112112212211111111111111111111111111", "positions_angstrom": [[4.517, 4.554, 6.027], [3.075, 4.313, 6.721], [4.161, 9.939, 6.044], [7.035, 8.538, 11.88], [8.043, 7.101, 6.11], [4.239, 0.69, 10.08], [4.951, 3.144, 5.371], [3.866, 0.668, 8.525], [1.1, 3.578, 8.387], [8.564, 9.489, 8.476], [5.426, 1.963, 6.388], [0.312, 8.527, 9.915], [5.204, 2.544, 17.865], [9.339, 2.092, 8.116], [1.422, 2.11, 6.28], [8.844, 5.83, 5.514], [1.598, 0.598, 6.861], [8.239, 9.343, 10.964], [4.014, 1.727, 11.312], [0.153, 1.496, 12.647], [9.036, 8.365, 6.172], [5.167, 3.918, 13.288], [6.899, 2.22, 6.953], [1.091, 7.4, 16.312], [2.257, 0.732, 8.339], [4.615, 7.001, 10.576], [9.143, 8.551, 9.743], [7.51, 6.721, 7.608], [4.508, 1.939, 7.742], [8.569, 0.456, 6.219], [1.27, 4.087, 12.799], [1.039, 5.708, 12.839], [5.689, 4.797, 7.134], [4.508, 1.024, 12.66], [2.621, 10.382, 5.825], [6.006, 6.187, 7.906], [9.541, 4.578, 6.229], [8.461, 1.982, 6.734], [3.117, 7.609, 10.246], [5.476, 6.242, 9.419], [1.087, 6.389, 11.349], [9.264, 9.726, 7.008], [6.12, 1.801, 16.668], [3.389, 7.16, 14.564], [1.624, 3.633, 6.834], [2.423, 2.096, 11.435], [1.448, 2.48, 12.649], [5.227, 0.574, 5.573], [10.022, 5.979, 13.321], [0.638, 4.596, 5.97], [7.711, 7.295, 12.644], [5.017, 7.252, 7.186], [2.197, 1.911, 14.032], [1.572, 7.904, 10.843], [9.304, 4.631, 7.863], [4.519, 5.859, 5.036], [5.155, 7.275, 5.559], [0.322, 10.137, 7.053], [2.719, 7.379, 16.089], [4.474, 5.76, 11.64], [6.736, 7.377, 5.175], [2.162, 6.414, 13.791], [4.384, 8.617, 5.138], [4.37, 9.854, 7.684], [0.02, 6.198, 16.317], [9.696, 3.713, 10.292], [5.388, 4.387, 11.716], [8.979, 3.137, 5.712], [5.636, 8.164, 11.137], [10.008, 3.449, 8.748], [1.703, 8.913, 12.07], [5.099, 5.428, 17.972], [3.295, 3.198, 22.099], [1.669, 6.724, 19.55], [8.539, 1.787, 21.614], [3.298, 1.825, 23.573], [1.548, 4.315, 21.797], [3.265, 2.633, 19.948], [-0.203, 3.201, 22.094], [9.865, 3.367, 16.256], [5.218, 1.436, 19.616], [6.899, 0.343, 19.351], [5.044, 1.787, 21.613], [3.293, 7.085, 23.544], [4.069, 10.604, 18.956], [-0.1, 8.198, 20.035], [6.774, 8.137, 19.853], [1.55, 9.572, 21.785], [5.064, 6.862, 19.452], [3.373, 5.667, 19.92], [6.796, 4.646, 23.618], [8.516, 5.263, 17.949], [3.292, 4.643, 23.619], [-0.201, 8.455, 22.065], [5.044, 5.793, 23.183], [8.544, 4.312, 21.802], [5.452, 2.135, 15.26], [3.302, 9.881, 23.603], [8.549, 0.531, 23.191], [-0.182, 9.484, 18.507], [5.044, 4.313, 21.807], [-0.202, 4.646, 23.612], [6.799, 8.452, 22.069], [2.299, 1.82, 15.975], [-0.205, 7.085, 23.537], [5.041, 7.04, 21.591], [8.24, 1.396, 14.577], [8.54, 6.742, 19.509], [5.053, 9.57, 21.788], [1.548, 7.045, 21.587], [1.587, 2.738, 17.755], [6.936, 4.564, 11.483], [6.793, 1.827, 23.574], [-0.2, 9.883, 23.603], [-0.202, 1.826, 23.564], [8.493, 1.548, 19.441], [3.3, 8.453, 22.067], [6.793, 7.086, 23.546], [6.778, 4.345, 18.131], [-0.149, 5.715, 19.559], [0.465, 8.546, 15.393], [8.669, 7.057, 9.921], [8.54, 7.042, 21.588], [6.802, 9.882, 23.608], [6.801, 5.654, 19.745], [7.344, 8.389, 15.878], [3.206, 8.212, 19.761], [1.547, 5.793, 23.176], [5.028, 8.233, 17.814], [6.793, 3.199, 22.1], [-0.312, 2.931, 19.616], [6.9, 9.062, 17.595], [8.546, 5.793, 23.178], [1.285, 8.072, 17.856], [1.773, 5.466, 17.939], [5.051, 0.531, 23.192], [1.552, 1.789, 21.612], [-0.038, 4.662, 17.702], [8.548, 9.57, 21.786], [1.551, 0.531, 23.189], [9.049, 0.405, 17.623], [1.358, 1.679, 19.484], [3.247, 9.293, 17.784], [6.135, 10.701, 16.673], [3.392, 3.634, 15.996], [8.64, 0.588, 12.501], [4.764, 3.121, 10.92], [4.552, 6.073, 14.845], [5.16, 10.372, 14.252], [6.907, 2.943, 19.881], [10.142, 0.41, 19.934], [3.832, 8.616, 14.104], [1.587, 10.546, 18.335], [8.824, 5.478, 11.295], [8.736, 8.222, 18.128], [6.532, 4.431, 16.061], [0.465, 0.906, 15.718], [3.383, 4.136, 18.273], [9.594, 9.532, 13.461], [8.93, 7.699, 14.434], [7.59, 2.358, 17.28], [9.263, 1.64, 16.047], [4.987, 4.237, 15.071], [6.786, 9.77, 12.938], [3.284, 10.612, 16.162], [1.151, 10.01, 13.728]]}, "notes_on_the_results": {"known_limit": "Where our DFT code holds a lanthanide's 4f shell in the core, it uses pslibrary's PAW files with an added f projector. That projector was set by agreement with VASP, so a repeat in VASP isn't wholly independent. "}, "run_times": ["melt and quench of 2 cells with the learned potential PET-MAD, 64 runs (166 atoms): 2,088 to 6,981 s each on 4 vCPUs (AMD EPYC, Intel Xeon).", "r²SCAN relaxation in our DFT code, 127 runs (166 atoms): 126 to 1,321 s each on 16 vCPUs (AMD EPYC, Intel Xeon).", "HSE06 single point in our DFT code, 4 runs (166 atoms): 553 to 970 s each on 16 vCPUs (AMD EPYC, Intel Xeon)."]}